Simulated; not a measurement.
{"material": "amorphous Ca₅₀Si₅₀ oxide", "nominal_atomic_percent": {"Ca": 20.0, "O": 60.0, "Si": 20.0}, "how_its_cells_were_made": "The learned potential PET-MAD-S 1.6 cooled 6 melts of about 100 atoms (starting temperature 3700 to 4100 K) at 82 to 90 K/ps, with its pressure corrected to DFT's, to 45% of their starting temperature, and then to 300 K in a few ps. VASP, in r²SCAN+rVV10 without spin, then relaxed each glass's atoms and volume at 0 K. Springs kept the hot anions from pairing. So fast a quench leaves more disorder than a real glass has, and the composition may really crystallise or unmix.", "cell": "Number 6 of 6. One cell's values scatter about the glass's.", "atoms_in_the_cell": {"Ca": 20, "O": 60, "Si": 20}, "structure": {"method": "A learned potential's quench, last relaxed in r²SCAN+rVV10 by our DFT code.", "cubic_cell_side_angstrom": 11.142, "positions_angstrom": {"Ca": [[9.56, 3.82, 5.96], [9.81, 6.71, 3.51], [4.75, 0.7, 9.12], [8.04, 10.98, 10.64], [5.39, 5.41, 9.07], [10.76, 2.52, 10.7], [1.09, 10.68, 9.62], [6.97, 1.43, 3.89], [7.13, 2.18, 7.61], [2.72, 7.7, 7.78], [9.63, 9.77, 5.53], [3.41, 7.26, 0.98], [11.06, 6.6, 10.42], [7.37, 6.3, 0.7], [4.01, 9.52, 4.39], [1.12, 1.74, 6.41], [5.2, 10.84, 1.35], [1.19, 3.5, 3.17], [4.74, 4.3, 1.94], [6.73, 7.12, 6.11]], "O": [[5.17, 3.0, 8.36], [3.16, 4.46, 8.83], [5.9, 10.06, 10.5], [9.01, 0.59, 4.58], [10.83, 3.63, 1.48], [2.93, 6.01, 5.12], [6.2, 4.26, 11.13], [1.43, 1.25, 0.04], [8.06, 5.44, 4.8], [10.87, 2.53, 4.69], [0.93, 6.42, 8.17], [8.39, 10.65, 8.24], [7.29, 5.94, 7.95], [4.47, 6.35, 7.17], [4.76, 0.65, 3.55], [7.31, 3.1, 5.6], [11.06, 10.97, 7.47], [8.56, 3.0, 0.45], [8.86, 6.12, 10.15], [3.06, 2.31, 2.14], [5.13, 7.4, 10.28], [9.19, 9.59, 0.93], [2.21, 6.1, 10.69], [6.07, 0.17, 7.27], [8.69, 5.16, 2.07], [7.94, 3.81, 9.21], [10.09, 0.61, 9.78], [0.07, 8.88, 10.45], [8.94, 2.55, 2.94], [0.66, 3.9, 6.89], [7.13, 8.27, 1.96], [0.65, 4.29, 9.57], [2.47, 1.88, 4.6], [5.51, 5.18, 5.15], [7.35, 10.89, 2.16], [9.82, 5.09, 7.92], [10.98, 7.91, 5.44], [9.08, 8.99, 3.49], [2.79, 5.52, 2.53], [0.57, 5.5, 3.94], [4.09, 1.18, 0.06], [0.64, 9.74, 1.65], [2.8, 1.83, 8.07], [5.66, 8.0, 4.27], [3.63, 3.84, 6.4], [6.21, 8.85, 8.27], [0.65, 10.1, 4.35], [5.4, 6.43, 1.97], [4.51, 8.88, 2.18], [10.57, 7.37, 1.37], [3.69, 9.39, 9.17], [6.84, 1.68, 10.14], [1.9, 7.85, 3.66], [2.48, 11.03, 2.82], [2.71, 3.56, 0.07], [11.04, 0.87, 2.73], [6.35, 3.61, 3.27], [9.41, 1.92, 7.5], [2.4, 8.97, 5.95], [7.56, 9.25, 6.16]], "Si": [[5.68, 7.85, 2.69], [1.17, 8.62, 4.97], [7.26, 3.16, 10.58], [2.79, 1.96, 0.49], [2.01, 6.19, 3.78], [5.2, 8.88, 9.61], [2.19, 4.63, 10.11], [6.86, 4.34, 4.63], [9.97, 1.57, 3.79], [7.02, 10.03, 7.43], [0.33, 4.97, 7.98], [8.2, 9.51, 2.29], [3.27, 1.23, 3.41], [9.25, 3.71, 1.8], [8.47, 5.35, 8.82], [3.65, 3.17, 7.88], [10.68, 8.86, 0.83], [0.87, 10.73, 2.87], [4.12, 5.33, 5.97], [9.76, 0.51, 8.18]]}}, "density": {"method": "The volume that VASP's r²SCAN+rVV10 gave after the learned potential's quench.", "known_error": "It was 4% from the measured density (root mean square) in 45 oxide glasses and dense films.", "g_per_cm3": 2.79}, "thermal_conductivity": {"method": "Calculated by the harmonic theory of Allen and Feldman, in r²SCAN+rVV10 without spin, by our plane-wave PAW DFT code. That relaxed the cell's atoms again at its volume, to 0.003 eV/Å, and found its force constants by perturbation theory, at 500 eV and Γ. They were interpolated to 4×4×4 wavevectors, with the long-ranged forces of the Born charges. A mode's diffusivity sums its couplings to the others by the heat flux, and we gave that sum's delta function a Gaussian's standard deviation of 1.2 meV, which is four spacings of the lower half of the modes. The modes have Bose–Einstein statistics, and the structure is frozen at every temperature. Anharmonicity, the long free paths of sound waves, any electrons' heat and a film's interfaces are left out.", "known_error": "It usually reads low, and it failed its check on films. For about 55 bulk oxide glasses at room temperature, it gave a median 0.8 of the measured value, and 0.65 to 1.1 for eight in ten. About a quarter of those were measured as diffusivities, which we multiplied by our own heat capacities. For 19 oxide and nitride films the median was 0.8 too, but that range was 0.5 to 1.6, and it predicted the changes between one laboratory's films no better than assuming none. In–Zn and In–Ga–Zn oxides read 0.45 to 0.75, and no oxide of Hf or Zr could be checked. Other temperatures are nearly unchecked, and the cold values can be much lower still, as Si₃N₄'s was at 100 K.", "at_300_k_w_per_m_k": 0.803, "along_x_y_and_z_at_300_k_w_per_m_k": [0.902, 0.773, 0.734], "by_temperature_w_per_m_k": {"100 K": 0.462, "150 K": 0.61, "200 K": 0.701, "250 K": 0.761, "300 K": 0.803, "400 K": 0.858, "500 K": 0.891, "600 K": 0.912}}, "dielectric_response": {"method": "Perturbation theory in r²SCAN+rVV10 by our DFT code, on a shifted 2×2×2 mesh, with the ions' part from the harmonic modes at Γ. One soft mode can dominate that part in a cell.", "known_error": "These weren't themselves checked against measurements. In 356 oxide cells both constants were a median 2% above those of a method in VASP, whose static constant erred by about 25% against measured oxides. That one was 1.6 to 1.8 times too high for five of nine films with much La or Zr, and only 0.4 to 0.6 of the four highest measured constants, those of Nb₂O₅, SrTa₂O₆, LaLuO₃ and a bismuth borate.", "electronic_dielectric_constant": 2.67, "static_dielectric_constant": 9.28, "mean_born_charges_e": {"Ca": 2.35, "O": -1.78, "Si": 3.01}}, "run_times": ["r²SCAN+rVV10 relaxation, perturbation theory with a field and Allen–Feldman sums in our DFT code (100 atoms): 557 s on 16 vCPUs (AMD EPYC)."]}